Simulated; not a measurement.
{"formula": "BiCoIrO6", "space_group": "P4_2nm", "property": "dielectric response", "method": {"name": "PBEsol+U (U = 3.32 eV on Co and 2.5 eV on Ir) perturbation theory, at 0 K, in its magnetic order", "program": "dft", "known_error": "In our tests of PBEsol on magnetic insulators, nearly all with a U, the electronic permittivity was typically 17% above the measured one (17 crystals, whose mean errors ran from 5 to 40%), and the static one typically 15% off, mostly too high, and at worst by about 43% (19, many measured at room temperature), but no tested crystal had a moment on a 4d or 5d metal."}, "notes": ["The remaining notes are on the crystal's structure and ground state.", "The magnetic orders were compared without spin–orbit coupling, which is strong on Ir, and can change which is lowest.", "r²SCAN+U can choose the wrong magnetic order, or give one to a crystal that really has none."], "caution": "Some of these results are doubtful; see the notes after them.", "structure": {"cell": {"a": 4.684, "c": 9.66}, "sites": [["Bi", "2a", 0, 0, 0], ["Co", "2a", 0, 0, 0.3309], ["Ir", "2a", 0, 0, 0.6679], ["O", "4c", 0.1796, 0.1796, 0.5051], ["O", "4c", 0.1938, 0.1938, 0.8187], ["O", "4c", 0.2091, 0.2091, 0.1714]], "relaxed_in": "r²SCAN+U (U = 2.3 eV on Co)", "starting_structure": "a calculated one from the Alexandria database"}, "values": {"static_permittivity": null, "electronic_permittivity": null, "ionic_permittivity": null, "refractive_index": null, "principal_refractive_indices": null, "birefringence": null, "reflectance_below_the_gap": null, "electronic_polarisability_Å3_per_formula_unit": null, "static_permittivity_tensor": null, "electronic_permittivity_tensor": null, "born_charges_e": null, "infrared_active_frequencies_cm-1": null, "permittivity_that_each_adds": null, "other_optical_frequencies_cm-1": null, "highest_polar_longitudinal_frequency_cm-1": null}, "ground_state": {"method": "r²SCAN+U", "program": "dft", "energy_above_hull_meV_per_atom": 23, "magnetic_order": "antiferromagnetic"}, "notes_on_the_results": {"notes": ["In r²SCAN+U the gap is under 0.3 eV, so the crystal was relaxed again in PBEsol+U, with a U of 3.32 eV on Co and 2.5 eV on Ir. These results are for that crystal, and the structure that is given is the one from which it began. The new cell is 0.9% smaller, and its gap on the k-mesh is 0.11 eV.", "The numbers that follow are only as calculated, and are too unsure to count as results. In PBEsol+U the least direct gap is only 0.20 eV, under our limit of 0.3 eV, below which the response to a field may not be converged.", "The k-mesh may be coarse for the vibrations. It wasn't refined further, since a small error in their forces would change the static permittivity by under 4%.", "Electronic permittivity ε∞, with the ions held: 22.72 in the plane of a and b and 26.62 along c, with a mean of 24.02. Well below the gap and above the vibrations, the mean gives a refractive index of 4.901, and the birefringence is 0.393, with the higher index for a field along c. The least direct gap is only 0.20 eV in PBEsol+U, whose gaps are usually too narrow, and spin–orbit coupling is left out, so the electronic permittivity and the figures that follow from it may be far off.", "Born charges in e, as means over directions: Bi +5.64, Co +2.10 (principal values +1.21, +1.78 and +3.32), Ir +6.03 (principal values +4.43, +5.32 and +8.34), O1 −2.33 (principal values −4.69, −1.55 and −0.74), O2 −1.62 (principal values −3.10, −0.99 and −0.77), O3 −2.94 (principal values −5.39, −2.02 and −1.42). For a shift and a field along c they are +5.73, +1.21, +5.32, −2.70, −1.41 and −2.02.", "Static permittivity, with the ions free and the cell held: 40.6 in the plane of a and b and 33.1 along c, with a mean of 38.1. Of the 14.1 that the ions add to the mean permittivity, 2.12 comes from the vibration at 146 cm⁻¹ (kinetic energy 39% Bi, 21% Co, 21% Ir and 19% O), 2.11 from that at 113 cm⁻¹ (47% Ir, 26% O, 15% Co and 13% Bi) and 1.93 from that at 534 cm⁻¹ (96% O). The lowest vibration that adds 0.1 or more is at 69 cm⁻¹ (77% Bi and 13% Ir), and adds 1.26. The polar vibrations' mean frequency, weighted by what each adds and taken over inverse squares, is 151 cm⁻¹.", "Optical vibrations at Γ, without the longitudinal shift, run from 69 to 684 cm⁻¹, and number 51. The lowest optical vibration's kinetic energy is 77% Bi and 13% Ir, and the highest one's 100% O. With the field that a long polar wave brings, the highest frequency in any direction is 688 cm⁻¹.", "The remaining notes are on the crystal's structure and ground state.", "The ground state's band edges weren't searched for again with spin–orbit coupling, so its gap with that may be too wide.", "The crystal has moments on Ir, which has no U, and in our tests on such compounds so narrow a gap in r²SCAN+U was typically a seventh of HSE06's."]}, "run_times": {"this_property": ["PBEsol+U single point, 6 runs (36 atoms, 32 k-points, spin-polarised): 22 to 48 s each on 4 vCPUs (AMD EPYC), summing to 3.4 min.", "PBEsol+U single point, 2 runs (36 atoms, spin-polarised): 17 s (128 k-points) and 20 s (100 k-points) on 16 vCPUs (AMD EPYC).", "PBEsol+U search for the lowest filling of the orbitals (36 atoms, 9 k-points, spin-polarised, light settings): 2.2 min on 4 vCPUs (AMD EPYC).", "PBEsol+U relaxation (36 atoms, 75 k-points, spin-polarised, 6 steps): 29 s on 16 vCPUs (AMD EPYC).", "PBEsol+U single point with band energies, 2 runs (36 atoms, 100 k-points, spin-polarised): 28 s (bands at 11 k-points) and 43 s (bands at 35 k-points) on 16 vCPUs (AMD EPYC).", "PBEsol+U DFPT Γ-point phonons, permittivity and Born charges with their ground state (36 atoms, 100 k-points, 300-point k-mesh for the density and further k-points of its own for the field's response, spin-polarised): 32 min on 32 vCPUs (Intel Xeon).", "Together these used 18 vCPU-hours."]}}